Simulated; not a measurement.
{"subject": "Diffusion of Bi along the Σ5 (001) twist boundary of Cu (fcc)", "series": ["Solutes and the host's own atoms diffusing along the Σ5 (001) twist boundary of Cu (fcc), in which the moving element changes", "Diffusion of Bi along grain boundaries of Cu (fcc), in which the boundary changes", "Diffusion of Bi along the Σ5 (001) twist boundary of metals, in which the host changes"], "method": "Plane-wave PAW r²SCAN, at a cutoff of 450 eV, with no spin–orbit coupling, zero-point energy, tunnelling or entropy. The periodic cell has 150 sites and one defect, 8.0 Å from its images. Its size is fixed, as are the atoms at its second boundary, 14.6 Å away on one side and 12.8 Å on the other side. The perfect crystal's cell has 108 sites, and meshes that are about as dense. A learned potential proposed the defect's forms and the hops between them, some of several atoms at once, within about 4.5 Å of the boundary. An optimiser of ours then relaxed on r²SCAN's forces the forms that might be lowest, and the forms and saddles of the lowest routes, aiming at 0.03 eV/Å, on 6 k-points and with a Gaussian smearing of 0.25 eV. Those runs had no spin. It passed by those of the host's hops that the potential, corrected by the case's DFT results, put about 0.3 eV or more under their route's top. Hops in which atoms pass from site to site in a ring round the cell were left out. Each relaxed hop was traced from end to end, in steps that move no atom by more than about 1 Å, so a short one may have no points but its ends and its top. No frequencies were calculated. Each energy is a single point on 33 k-points, with a search for lower electronic states, extrapolated from a smearing of 0.15 eV. There the program solves a few k-points and interpolates to the rest, and the search's trials take a coarser mesh. The other methods are such single points on r²SCAN's deciding structures, on 33 k-points, scaled to their own volume of Cu: PBEsol (360 eV, lengths × 0.9964) and RPBE (360 eV, lengths × 1.0269). Lengths, charges and moments are r²SCAN's. A route is a chain of hops that carries Bi on without end, at least partly along the named direction, and its migration barrier is its highest point over that defect's lowest form. A guest and its vacancy or extra atom travel together, within about half the cell's width, so routes on which they part are left out. Each activation energy counts from the lowest state in its own cell, so where the boundary binds the mover it can have a higher one than the crystal and still carry more. An activation energy adds the cost of forming that defect from the lowest state of Bi in the same cell, with the host's atoms taken from or given to the perfect crystal.", "known_errors": "In random cases without a gap, a second search, twice as hard and on another potential, changed the easiest direction's value by 0.03 eV on average (2% of the mean value), and by over 0.1 eV in 4 of 32, and the other direction's by 0.02 eV on average (1% of the mean value), and by over 0.1 eV in 3 of 32. In tests, mostly of metals' grain boundaries, a new search in a cell of about twice the area changed the easiest direction's value by 0.15 eV on average (8% of the mean value), and by over 0.1 eV in 7 of 12, and the other direction's by 0.13 eV on average (6% of the mean value), and by over 0.1 eV in 3 of 11. One ordered boundary or interface at 0 K isn't a real one, which is more disordered and has many routes.", "lab_check": "This sort missed its lab check, of activation energies in metals. Differences between guests in one metal were off by 0.41 eV, or 148% of their measured size. Differences between metals' self-diffusion were off by 0.50 eV, or 54% of their measured size. Most guests' measurements are of the triple product, which includes segregation, and were compared with the route's top over the guest in the perfect crystal. The median of three of our higher-energy boundaries stood for a polycrystal. Each was taken in its easiest direction, though a real polycrystal needs the harder ones too.", "clean_boundary": {"method": "r²SCAN", "crystal": "fcc", "sigma": 5, "disorientation_deg": 36.87, "energy_J_m2": 0.824, "excess_volume_A": 0.3, "work_of_separation_J_m2": 2.66, "roomiest_hole_radius_A": 1.87, "roomiest_hole_radius_in_the_bulk_A": 1.79, "repeat_in_coincidence_cells": 1, "found_by": "A search of 11,328 trials on interatomic potentials, ranked by the learned PET-MAD, varied the grains' slide, the boundary's number of atoms and its repeat, at the crystal's composition. r²SCAN relaxed the lowest candidates, and this is the lowest of those that ended soundly, or the simplest that ties with it. Another form lies within 3% of its energy."}, "doubts": ["Some of these results are doubtful; see the notes after them."], "in_the_perfect_crystal": [{"defect": "Bi on a site", "searched": {"PET-MAD": {"starts": 5, "forms": 1}, "r²SCAN": {"forms": 1}}, "forms": [{"form": "A", "Bi": {"neighbours_A": {"Cu": [2.66, 2.66, 2.66, 2.67, 2.67, 2.67, 2.67, 2.67, 2.67, 2.67, 2.67, 2.67]}, "next_atom_beyond_those_A": 3.59, "Voronoi_volume_A3": 13.4, "from_the_nearest_Cu_site_A": 0.0, "Bader_charge_e": 0.14}, "over_the_lowest_form_eV": {"r²SCAN": 0.0}}], "lowest_form_over_the_lowest_state_of_Bi_here_eV": {"r²SCAN": 0.0, "PBEsol": 0.0, "RPBE": 0.0}}, {"defect": "Bi in place of Cu, with one Cu vacancy", "searched": {"PET-MAD": {"starts": 20, "forms": 5, "paths": 9}, "r²SCAN": {"forms": 2, "paths": 2, "further_tops_looked_at": 1}}, "forms": [{"form": "A", "Bi": {"neighbours_A": {"Cu": [2.59, 2.59, 2.59, 2.59, 2.67, 2.67, 2.77, 2.77, 2.78, 2.78, 2.85]}, "next_atom_beyond_those_A": 3.34, "Voronoi_volume_A3": 15.1, "from_the_nearest_Cu_site_A": 0.32, "Bader_charge_e": 0.17}, "emptiest_Cu_site_before_it_was_emptied": {"neighbours_A": {"Cu": [2.53, 2.53, 2.53, 2.53, 2.53, 2.53, 2.53, 2.53, 2.53, 2.53, 2.53, 2.53]}, "next_atom_beyond_those_A": 3.58, "Voronoi_volume_A3": 11.4}, "nearest_atom_to_that_site_now_A": 2.21, "Bi_to_that_A": 2.21, "over_the_lowest_form_eV": {"r²SCAN": 0.0}}, {"form": "B", "Bi": {"neighbours_A": {"Cu": [2.65, 2.66, 2.66, 2.66, 2.66, 2.67, 2.67, 2.68, 2.68, 2.68, 2.68, 2.68]}, "next_atom_beyond_those_A": 3.57, "Voronoi_volume_A3": 13.4, "from_the_nearest_Cu_site_A": 0.03, "Bader_charge_e": 0.15}, "emptiest_Cu_site_before_it_was_emptied": {"neighbours_A": {"Cu": [2.53, 2.53, 2.53, 2.53, 2.53, 2.53, 2.53, 2.53, 2.53, 2.53, 2.53, 2.53]}, "next_atom_beyond_those_A": 3.58, "Voronoi_volume_A3": 11.4}, "nearest_atom_to_that_site_now_A": 2.39, "Bi_to_that_A": 4.35, "over_the_lowest_form_eV": {"r²SCAN": 0.59}}], "lowest_form_over_the_lowest_state_of_Bi_here_eV": {"r²SCAN": 0.55, "PBEsol": 0.64, "RPBE": 0.49}, "main_hops": [{"hop": 1, "between_forms": ["A", "A"], "atoms_that_move_A": [["Bi", 1.89]], "Bi_at_the_top": {"neighbours_A": {"Cu": [2.51, 2.51, 2.51, 2.51, 2.84, 2.84, 2.84, 2.85]}, "next_atom_beyond_those_A": 3.33, "Voronoi_volume_A3": 16.3, "Bader_charge_e": 0.26}, "top_over_its_two_ends_eV": {"r²SCAN": [0.31, 0.31]}, "top_over_the_lowest_form_eV": {"r²SCAN": 0.31}}, {"hop": 2, "between_forms": ["A", "B"], "atoms_that_move_A": [["Cu", 2.38]], "Cu_at_the_top": {"neighbours_A": {"Cu": [2.33, 2.34, 2.35, 2.37]}, "next_atom_beyond_those_A": 2.69, "Voronoi_volume_A3": 14.6, "Bader_charge_e": 0.06}, "top_over_its_two_ends_eV": {"r²SCAN": [0.91, 0.33]}, "top_over_the_lowest_form_eV": {"r²SCAN": 0.91}}], "lowest_route_in_any_direction": {"hops_in_a_repeat": 7, "repeat_A": 2.53, "highest_hop": 2, "migration_barrier_eV": {"r²SCAN": 0.91, "PBEsol": 0.92, "RPBE": 0.78}}}, {"defect": "Bi as an interstitial, or on a site beside an interstitial Cu atom", "not_calculated": "The learned potential put this defect's forms, and any routes that it found, over 1 eV above another's."}], "at_the_boundary": [{"defect": "Bi on a site", "searched": {"PET-MAD": {"starts": 36, "forms": 20}, "r²SCAN": {"forms": 5}}, "forms": [{"form": "A", "Bi": {"height_A": 0.84, "neighbours_A": {"Cu": [2.73, 2.74, 2.74, 2.75, 2.76, 2.76, 2.76, 2.76, 2.77, 2.77, 2.77, 2.77]}, "next_atom_beyond_those_A": 3.49, "Voronoi_volume_A3": 15.1, "from_the_nearest_Cu_site_A": 0.02, "Bader_charge_e": 0.16}, "over_the_lowest_form_eV": {"r²SCAN": 0.0}}, {"form": "B", "Bi": {"height_A": 2.62, "neighbours_A": {"Cu": [2.74, 2.74, 2.74, 2.74, 2.75, 2.75, 2.75, 2.75, 2.76, 2.76, 2.76, 2.77]}, "next_atom_beyond_those_A": 3.49, "Voronoi_volume_A3": 15.0, "from_the_nearest_Cu_site_A": 0.26, "Bader_charge_e": 0.17}, "host_atoms_well_off_their_sites": 4, "over_the_lowest_form_eV": {"r²SCAN": 0.04}}, {"form": "C", "Bi": {"height_A": 2.62, "neighbours_A": {"Cu": [2.74, 2.74, 2.74, 2.74, 2.74, 2.74, 2.75, 2.75, 2.76, 2.76, 2.76, 2.77]}, "next_atom_beyond_those_A": 3.5, "Voronoi_volume_A3": 15.0, "from_the_nearest_Cu_site_A": 0.26, "Bader_charge_e": 0.16}, "host_atoms_well_off_their_sites": 4, "over_the_lowest_form_eV": {"r²SCAN": 0.05}}], "lowest_form_over_the_lowest_state_of_Bi_here_eV": {"r²SCAN": 0.18, "PBEsol": 0.21, "RPBE": 0.22}}, {"defect": "Bi in place of Cu, with one Cu vacancy", "searched": {"PET-MAD": {"starts": 292, "forms": 217, "paths": 257}, "r²SCAN": {"forms": 37, "paths": 40, "further_tops_looked_at": 9}}, "forms": [{"form": "A", "Bi": {"height_A": 0.07, "neighbours_A": {"Cu": [2.67, 2.67, 2.72, 2.74, 2.84, 2.88, 2.93, 3.0, 3.13, 3.22, 3.27, 3.29]}, "next_atom_beyond_those_A": 3.36, "Voronoi_volume_A3": 17.5, "from_the_nearest_Cu_site_A": 1.1, "Bader_charge_e": 0.29}, "emptiest_Cu_site_before_it_was_emptied": {"height_A": 1.08, "neighbours_A": {"Cu": [2.35, 2.47, 2.47, 2.47, 2.51, 2.51, 2.52, 2.54, 2.61, 2.62]}, "next_atom_beyond_those_A": 3.17, "Voronoi_volume_A3": 12.2}, "nearest_atom_to_that_site_now_A": 1.25, "Bi_to_that_A": 1.25, "over_the_lowest_form_eV": {"r²SCAN": 0.0}}, {"form": "B", "Bi": {"height_A": 0.04, "neighbours_A": {"Cu": [2.67, 2.68, 2.72, 2.73, 2.86, 2.88, 2.95, 2.98, 3.15, 3.19, 3.29, 3.33]}, "next_atom_beyond_those_A": 3.35, "Voronoi_volume_A3": 17.5, "from_the_nearest_Cu_site_A": 1.13, "Bader_charge_e": 0.29}, "emptiest_Cu_site_before_it_was_emptied": {"height_A": 1.08, "neighbours_A": {"Cu": [2.35, 2.47, 2.47, 2.47, 2.5, 2.51, 2.52, 2.53, 2.6, 2.61]}, "next_atom_beyond_those_A": 3.19, "Voronoi_volume_A3": 12.2}, "nearest_atom_to_that_site_now_A": 1.22, "Bi_to_that_A": 1.22, "over_the_lowest_form_eV": {"r²SCAN": 0.01}}, {"form": "C", "Bi": {"height_A": 0.9, "neighbours_A": {"Cu": [2.53, 2.59, 2.68, 2.74, 2.78, 2.79, 2.79, 2.86, 2.92, 2.95, 3.16, 3.19, 3.28]}, "next_atom_beyond_those_A": 3.61, "Voronoi_volume_A3": 15.9, "from_the_nearest_Cu_site_A": 0.43, "Bader_charge_e": 0.15}, "emptiest_Cu_site_before_it_was_emptied": {"height_A": 1.08, "neighbours_A": {"Cu": [2.35, 2.47, 2.47, 2.47, 2.51, 2.51, 2.52, 2.53, 2.6, 2.61]}, "next_atom_beyond_those_A": 3.19, "Voronoi_volume_A3": 12.2}, "nearest_atom_to_that_site_now_A": 1.5, "Bi_to_that_A": 2.22, "host_atoms_well_off_their_sites": 1, "over_the_lowest_form_eV": {"r²SCAN": 0.45}}, {"form": "D", "Bi": {"height_A": 0.9, "neighbours_A": {"Cu": [2.53, 2.59, 2.68, 2.74, 2.79, 2.79, 2.79, 2.87, 2.92, 2.94, 3.16, 3.19]}, "next_atom_beyond_those_A": 3.28, "Voronoi_volume_A3": 15.9, "from_the_nearest_Cu_site_A": 0.45, "Bader_charge_e": 0.15}, "emptiest_Cu_site_before_it_was_emptied": {"height_A": 1.08, "neighbours_A": {"Cu": [2.35, 2.47, 2.47, 2.47, 2.51, 2.51, 2.52, 2.54, 2.61, 2.61]}, "next_atom_beyond_those_A": 3.16, "Voronoi_volume_A3": 12.2}, "nearest_atom_to_that_site_now_A": 1.52, "Bi_to_that_A": 2.2, "host_atoms_well_off_their_sites": 1, "over_the_lowest_form_eV": {"r²SCAN": 0.46}}], "lowest_form_over_the_lowest_state_of_Bi_here_eV": {"r²SCAN": 0.0, "PBEsol": 0.0, "RPBE": 0.0}, "main_hops": [{"hop": 1, "between_forms": ["one that isn't listed", "B"], "atoms_that_move_A": [["Cu", 2.26], ["Cu", 2.18], ["Cu", 1.36], ["Bi", 1.06]], "Bi_at_the_top": {"height_A": 0.8, "neighbours_A": {"Cu": [2.55, 2.64, 2.74, 2.75, 2.75, 2.78, 2.81, 2.89, 2.91, 2.92, 2.92, 3.14]}, "next_atom_beyond_those_A": 3.27, "Voronoi_volume_A3": 15.6, "Bader_charge_e": 0.18}, "top_over_the_lowest_form_eV": {"r²SCAN": 0.84}}, {"hop": 2, "between_forms": ["one that isn't listed", "one that isn't listed"], "atoms_that_move_A": [["Cu", 2.3], ["Cu", 2.19], ["Cu", 1.38], ["Bi", 1.17]], "Bi_at_the_top": {"height_A": 0.79, "neighbours_A": {"Cu": [2.55, 2.64, 2.74, 2.75, 2.75, 2.77, 2.81, 2.9, 2.91, 2.92, 2.92, 3.13]}, "next_atom_beyond_those_A": 3.26, "Voronoi_volume_A3": 15.7, "Bader_charge_e": 0.18}, "top_over_the_lowest_form_eV": {"r²SCAN": 0.85}}, {"hop": 3, "between_forms": ["one that isn't listed", "A"], "atoms_that_move_A": [["Cu", 2.25], ["Cu", 2.18], ["Cu", 1.35], ["Bi", 1.04]], "Bi_at_the_top": {"height_A": 0.8, "neighbours_A": {"Cu": [2.55, 2.64, 2.74, 2.75, 2.75, 2.78, 2.81, 2.89, 2.91, 2.92, 2.93, 3.15]}, "next_atom_beyond_those_A": 3.26, "Voronoi_volume_A3": 15.7, "Bader_charge_e": 0.18}, "top_over_the_lowest_form_eV": {"r²SCAN": 0.86}}, {"hop": 4, "between_forms": ["C", "A"], "atoms_that_move_A": [["Cu", 2.3], ["Cu", 2.18], ["Cu", 1.37], ["Bi", 1.19]], "Bi_at_the_top": {"height_A": 0.79, "neighbours_A": {"Cu": [2.55, 2.64, 2.74, 2.75, 2.76, 2.78, 2.81, 2.89, 2.9, 2.93, 2.93, 3.15]}, "next_atom_beyond_those_A": 3.26, "Voronoi_volume_A3": 15.7, "Bader_charge_e": 0.18}, "top_over_its_two_ends_eV": {"r²SCAN": [0.41, 0.86]}, "top_over_the_lowest_form_eV": {"r²SCAN": 0.86}}, {"hop": 5, "between_forms": ["one that isn't listed", "one that isn't listed"], "atoms_that_move_A": [["Cu", 2.26], ["Cu", 2.19], ["Cu", 1.38], ["Bi", 1.05]], "Bi_at_the_top": {"height_A": 0.8, "neighbours_A": {"Cu": [2.55, 2.64, 2.74, 2.75, 2.76, 2.78, 2.82, 2.9, 2.91, 2.92, 2.93, 3.14]}, "next_atom_beyond_those_A": 3.27, "Voronoi_volume_A3": 15.7, "Bader_charge_e": 0.18}, "top_over_the_lowest_form_eV": {"r²SCAN": 0.86}}, {"hop": 6, "between_forms": ["D", "B"], "atoms_that_move_A": [["Cu", 2.29], ["Cu", 2.19], ["Cu", 1.37], ["Bi", 1.15]], "Bi_at_the_top": {"height_A": 0.78, "neighbours_A": {"Cu": [2.55, 2.64, 2.74, 2.76, 2.76, 2.78, 2.81, 2.89, 2.9, 2.93, 2.93, 3.15]}, "next_atom_beyond_those_A": 3.26, "Voronoi_volume_A3": 15.7, "Bader_charge_e": 0.18}, "top_over_its_two_ends_eV": {"r²SCAN": [0.41, 0.86]}, "top_over_the_lowest_form_eV": {"r²SCAN": 0.87}}], "lowest_route_along_[310]": {"hops_in_a_repeat": 21, "repeat_A": {"[310]": 5.65, "[-130]": 5.65}, "highest_hop": 6, "migration_barrier_eV": {"r²SCAN": 0.87, "PBEsol": 0.94, "RPBE": 0.79}}, "lowest_route_along_[-130]": {"hops_in_a_repeat": 14, "repeat_A": {"[310]": 0.0, "[-130]": 5.65}, "highest_hop": 5, "migration_barrier_eV": {"r²SCAN": 0.86, "PBEsol": 0.93, "RPBE": 0.78}}}, {"defect": "Bi as an interstitial, or on a site beside an interstitial Cu atom", "searched": {"PET-MAD": {"starts": 261, "forms": 192, "paths": 881}, "r²SCAN": {"forms": 23, "paths": 18, "further_tops_looked_at": 41}}, "forms": [{"form": "A", "Bi": {"height_A": 2.62, "neighbours_A": {"Cu": [2.73, 2.73, 2.76, 2.76, 2.77, 2.77, 2.77, 2.78, 2.78, 2.78, 2.79, 2.79]}, "next_atom_beyond_those_A": 3.51, "Voronoi_volume_A3": 15.3, "from_the_nearest_Cu_site_A": 0.25, "Bader_charge_e": 0.18}, "Cu_atom_farthest_off_a_site": {"height_A": 0.5, "neighbours_A": {"Cu": [2.39, 2.45, 2.47, 2.49, 2.49, 2.51, 2.55, 2.56, 2.57, 2.57], "Bi": [2.76]}, "next_atom_beyond_those_A": 3.43, "Voronoi_volume_A3": 12.1, "from_the_nearest_Cu_site_A": 1.2}, "Bi_to_that_A": 2.76, "host_atoms_well_off_their_sites": 6, "over_the_lowest_form_eV": {"r²SCAN": 0.0}}, {"form": "B", "Bi": {"height_A": 0.86, "neighbours_A": {"Cu": [2.73, 2.73, 2.76, 2.76, 2.77, 2.77, 2.77, 2.77, 2.78, 2.78, 2.79, 2.79]}, "next_atom_beyond_those_A": 3.51, "Voronoi_volume_A3": 15.3, "from_the_nearest_Cu_site_A": 0.01, "Bader_charge_e": 0.18}, "Cu_atom_farthest_off_a_site": {"height_A": 0.92, "neighbours_A": {"Cu": [2.29, 2.34, 2.35, 2.36, 2.41, 2.48, 2.55, 2.57, 2.6, 2.85]}, "next_atom_beyond_those_A": 3.14, "Voronoi_volume_A3": 11.5, "from_the_nearest_Cu_site_A": 1.15}, "Bi_to_that_A": 3.78, "host_atoms_well_off_their_sites": 6, "over_the_lowest_form_eV": {"r²SCAN": 0.01}}, {"form": "C", "Bi": {"height_A": 0.88, "neighbours_A": {"Cu": [2.55, 2.63, 2.66, 2.67, 2.68, 2.69, 2.78, 2.82, 2.84, 2.84, 3.01, 3.18]}, "next_atom_beyond_those_A": 3.26, "Voronoi_volume_A3": 14.9, "from_the_nearest_Cu_site_A": 0.42, "Bader_charge_e": 0.18}, "Cu_atom_farthest_off_a_site": {"height_A": 0.54, "neighbours_A": {"Cu": [2.25, 2.28, 2.37, 2.38, 2.45, 2.48, 2.5, 2.54, 2.65]}, "next_atom_beyond_those_A": 2.86, "Voronoi_volume_A3": 11.5, "from_the_nearest_Cu_site_A": 1.43}, "Bi_to_that_A": 3.26, "host_atoms_well_off_their_sites": 3, "over_the_lowest_form_eV": {"r²SCAN": 0.52}}, {"form": "D", "Bi": {"height_A": 0.88, "neighbours_A": {"Cu": [2.55, 2.63, 2.67, 2.67, 2.68, 2.69, 2.77, 2.81, 2.85, 2.86, 3.01, 3.18]}, "next_atom_beyond_those_A": 3.26, "Voronoi_volume_A3": 14.9, "from_the_nearest_Cu_site_A": 0.42, "Bader_charge_e": 0.18}, "Cu_atom_farthest_off_a_site": {"height_A": 0.54, "neighbours_A": {"Cu": [2.25, 2.29, 2.36, 2.37, 2.45, 2.48, 2.5, 2.54, 2.66]}, "next_atom_beyond_those_A": 2.87, "Voronoi_volume_A3": 11.5, "from_the_nearest_Cu_site_A": 1.45}, "Bi_to_that_A": 3.26, "host_atoms_well_off_their_sites": 3, "over_the_lowest_form_eV": {"r²SCAN": 0.54}}, {"form": "E", "Bi": {"height_A": 0.89, "neighbours_A": {"Cu": [2.62, 2.63, 2.72, 2.74, 2.74, 2.76, 2.76, 2.77, 2.78, 2.79, 3.0, 3.0, 3.25, 3.27]}, "next_atom_beyond_those_A": 3.64, "Voronoi_volume_A3": 15.2, "from_the_nearest_Cu_site_A": 0.55, "Bader_charge_e": 0.16}, "Cu_atom_farthest_off_a_site": {"height_A": 0.57, "neighbours_A": {"Cu": [2.27, 2.35, 2.37, 2.39, 2.42, 2.48, 2.49, 2.5, 2.68]}, "next_atom_beyond_those_A": 2.99, "Voronoi_volume_A3": 11.7, "from_the_nearest_Cu_site_A": 1.39}, "Bi_to_that_A": 3.65, "host_atoms_well_off_their_sites": 4, "over_the_lowest_form_eV": {"r²SCAN": 0.64}}, {"form": "F", "Bi": {"height_A": 0.91, "neighbours_A": {"Cu": [2.59, 2.63, 2.63, 2.63, 2.77, 2.77, 2.79, 2.8, 2.87, 2.93, 3.03, 3.05, 3.11, 3.31]}, "next_atom_beyond_those_A": 3.66, "Voronoi_volume_A3": 15.2, "from_the_nearest_Cu_site_A": 0.59, "Bader_charge_e": 0.16}, "Cu_atom_farthest_off_a_site": {"height_A": 0.66, "neighbours_A": {"Cu": [2.36, 2.42, 2.42, 2.42, 2.43, 2.44, 2.55, 2.58, 2.61]}, "next_atom_beyond_those_A": 2.88, "Voronoi_volume_A3": 12.1, "from_the_nearest_Cu_site_A": 1.33}, "Bi_to_that_A": 3.31, "host_atoms_well_off_their_sites": 6, "over_the_lowest_form_eV": {"r²SCAN": 0.68}}], "lowest_form_over_the_lowest_state_of_Bi_here_eV": {"r²SCAN": 0.78, "PBEsol": 0.84, "RPBE": 0.73}, "main_hops": [{"hop": 1, "between_forms": ["one that isn't listed", "one that isn't listed"], "atoms_that_move_A": [["Cu", 1.52], ["Cu", 1.37], ["Bi", 0.84]], "Bi_at_the_top": {"height_A": 0.91, "neighbours_A": {"Cu": [2.56, 2.58, 2.58, 2.61, 2.62, 2.75, 2.81, 2.87, 2.91, 2.96, 3.2]}, "next_atom_beyond_those_A": 3.25, "Voronoi_volume_A3": 15.2, "Bader_charge_e": 0.19}, "top_over_the_lowest_form_eV": {"r²SCAN": 0.83}}, {"hop": 2, "between_forms": ["one that isn't listed", "one that isn't listed"], "atoms_that_move_A": [["Cu", 1.57], ["Cu", 1.31], ["Cu", 1.27], ["Cu", 1.02]], "Cu_at_the_top": {"height_A": 0.59, "neighbours_A": {"Cu": [2.28, 2.28, 2.3, 2.35, 2.38, 2.39, 2.41, 2.6]}, "next_atom_beyond_those_A": 2.86, "Voronoi_volume_A3": 11.3, "Bader_charge_e": -0.06}, "top_over_the_lowest_form_eV": {"r²SCAN": 0.84}}, {"hop": 3, "between_forms": ["one that isn't listed", "one that isn't listed"], "atoms_that_move_A": [["Cu", 1.41], ["Cu", 1.03]], "Cu_at_the_top": {"height_A": 0.66, "neighbours_A": {"Cu": [2.29, 2.31, 2.36, 2.38, 2.48, 2.5, 2.73], "Bi": [2.72]}, "next_atom_beyond_those_A": 2.91, "Voronoi_volume_A3": 12.4, "Bader_charge_e": -0.04}, "top_over_the_lowest_form_eV": {"r²SCAN": 0.84}}, {"hop": 4, "between_forms": ["one that isn't listed", "E"], "atoms_that_move_A": [["Cu", 1.41], ["Cu", 1.39], ["Cu", 1.37], ["Cu", 1.28], ["Cu", 0.89], ["Cu", 0.88]], "Cu_at_the_top": {"height_A": 0.04, "neighbours_A": {"Cu": [2.21, 2.27, 2.27, 2.3, 2.35, 2.36, 2.37, 2.41, 2.75, 2.84]}, "next_atom_beyond_those_A": 3.58, "Voronoi_volume_A3": 10.3, "Bader_charge_e": -0.16}, "top_over_the_lowest_form_eV": {"r²SCAN": 0.85}}, {"hop": 5, "between_forms": ["D", "E"], "atoms_that_move_A": [["Bi", 2.08], ["Cu", 1.94], ["Cu", 1.27], ["Cu", 1.2], ["Cu", 0.93], ["Cu", 0.91], ["Cu", 0.81]], "Bi_at_the_top": {"height_A": 0.92, "neighbours_A": {"Cu": [2.58, 2.59, 2.6, 2.6, 2.7, 2.7, 2.71, 2.74, 2.98, 3.0]}, "next_atom_beyond_those_A": 3.42, "Voronoi_volume_A3": 15.5, "Bader_charge_e": 0.21}, "top_over_its_two_ends_eV": {"r²SCAN": [0.34, 0.24]}, "top_over_the_lowest_form_eV": {"r²SCAN": 0.88}}, {"hop": 6, "between_forms": ["C", "F"], "atoms_that_move_A": [["Bi", 2.05], ["Cu", 1.83], ["Cu", 1.4], ["Cu", 1.14], ["Cu", 0.99], ["Cu", 0.92]], "Bi_at_the_top": {"height_A": 0.92, "neighbours_A": {"Cu": [2.57, 2.58, 2.59, 2.6, 2.69, 2.7, 2.72, 2.72, 2.99, 2.99]}, "next_atom_beyond_those_A": 3.41, "Voronoi_volume_A3": 15.5, "Bader_charge_e": 0.21}, "top_over_its_two_ends_eV": {"r²SCAN": [0.37, 0.21]}, "top_over_the_lowest_form_eV": {"r²SCAN": 0.89}}], "lowest_route_along_[310]": {"hops_in_a_repeat": 8, "repeat_A": {"[310]": 5.65, "[-130]": 0.0}, "highest_hop": 6, "migration_barrier_eV": {"r²SCAN": 0.89, "PBEsol": 0.9, "RPBE": 0.76}}, "lowest_route_along_[-130]": {"hops_in_a_repeat": 14, "repeat_A": {"[310]": 5.65, "[-130]": 5.65}, "highest_hop": 6, "migration_barrier_eV": {"r²SCAN": 0.89, "PBEsol": 0.9, "RPBE": 0.76}}}], "result": {"in the perfect crystal": {"carried_in_r²SCAN_by": "Bi in place of Cu, with one Cu vacancy", "activation_energy_eV": {"r²SCAN": 1.46, "PBEsol": 1.56, "RPBE": 1.26}}, "along [310]": {"carried_in_r²SCAN_by": "Bi in place of Cu, with one Cu vacancy", "activation_energy_eV": {"r²SCAN": 0.87, "PBEsol": 0.94, "RPBE": 0.79}}, "along [-130]": {"carried_in_r²SCAN_by": "Bi in place of Cu, with one Cu vacancy", "activation_energy_eV": {"r²SCAN": 0.86, "PBEsol": 0.93, "RPBE": 0.78}}, "segregation_energy_eV_negative_if_bound": {"r²SCAN": -1.27, "PBEsol": -1.31, "RPBE": -1.14}, "easiest_top_over_the_lowest_state_in_the_perfect_crystal_eV": {"r²SCAN": -0.41, "PBEsol": -0.38, "RPBE": -0.36}, "easiest_direction_less_the_perfect_crystal_eV": {"r²SCAN": -0.6, "PBEsol": -0.63, "RPBE": -0.49}, "agreement": "The methods agree on the sign. In r²SCAN, PBEsol and RPBE the activation energy is lower along the boundary. They span 0.14 eV, or 22% of the largest.", "with_the_segregation_energy_counted": {"about": "That difference plus the segregation energy is the change in the activation energy of the flux of Bi, while it's dilute and in equilibrium with the perfect crystal. A strongly bound one soon fills its sites, and then gains less.", "easiest_direction_less_the_perfect_crystal_eV": {"r²SCAN": -1.87, "PBEsol": -1.94, "RPBE": -1.63}, "agreement": "The methods agree on the sign. In r²SCAN, PBEsol and RPBE that flux has a lower activation energy along the boundary. They span 0.31 eV, or 16% of the largest."}, "log10_rates": {"about": "The common logarithm of (kT/h) exp(−E/kT), per second, with that activation energy as E. The prefactor is assumed, and entropies and correlation are left out, so it may be off by a few powers of ten.", "at_100_C": {"easiest direction": {"r²SCAN": 1.3, "PBEsol": 0.3, "RPBE": 2.4, "spread": 2.1}, "perfect crystal": {"r²SCAN": -6.8, "PBEsol": -8.2, "RPBE": -4.1, "spread": 4.1}}, "at_400_C": {"easiest direction": {"r²SCAN": 6.7, "PBEsol": 6.2, "RPBE": 7.3, "spread": 1.1}, "perfect crystal": {"r²SCAN": 2.2, "PBEsol": 1.5, "RPBE": 3.7, "spread": 2.2}}}}, "structures": {"of": "Bi in place of Cu, with one Cu vacancy, at the boundary, relaxed in r²SCAN", "cell_A": [[5.6536, 5.6536, 0.0], [-5.6536, 5.6536, 0.0], [-2.8221, -0.5261, 27.4167]], "boundary_at_z_A": 13.71, "symbols": "Cu Cu Cu Cu Cu Cu Cu Cu Cu Cu Cu Cu Cu Cu Cu Cu Cu Cu Cu Cu Cu Cu Cu Cu Cu Cu Cu Cu Cu Cu Cu Cu Cu Cu Cu Cu Cu Cu Cu Cu Cu Cu Cu Cu Cu Cu Cu Cu Cu Cu Cu Cu Cu Cu Cu Cu Cu Cu Cu Cu Cu Cu Cu Cu Cu Cu Cu Cu Cu Cu Cu Cu Cu Cu Cu Cu Cu Cu Cu Cu Cu Cu Cu Cu Cu Cu Cu Cu Cu Cu Cu Cu Cu Cu Cu Cu Cu Cu Cu Cu Cu Cu Cu Cu Cu Cu Cu Cu Cu Cu Cu Cu Cu Cu Cu Cu Cu Cu Cu Cu Cu Cu Cu Cu Cu Cu Cu Cu Cu Cu Cu Cu Cu Cu Cu Cu Cu Cu Cu Cu Cu Cu Cu Cu Cu Cu Cu Cu Bi", "lowest_form_A": [[1.96, 0.35, 0.18], [5.44, 4.82, 0.18], [0.78, 2.52, 0.18], [4.26, 1.34, 0.19], [-1.39, 2.63, 25.44], [-0.22, 4.8, 25.44], [0.78, 1.45, 25.44], [1.96, 3.62, 25.45], [-2.54, 0.31, 25.66], [0.28, 3.14, 27.38], [1.96, 6.0, 0.18], [5.44, 10.48, 0.18], [0.78, 8.18, 0.18], [4.26, 7.0, 0.19], [-1.39, 8.29, 25.44], [-0.22, 10.46, 25.44], [0.78, 7.11, 25.44], [1.96, 9.28, 25.45], [-2.54, 5.96, 25.66], [0.28, 8.8, 27.38], [1.42, 4.21, 1.92], [2.54, 1.98, 1.92], [3.65, 5.33, 1.92], [4.76, 3.1, 1.92], [0.27, 0.83, 1.98], [-0.32, 4.77, 3.72], [4.2, 1.38, 3.72], [0.82, 2.52, 3.72], [1.96, 0.25, 3.72], [3.08, 3.64, 3.73], [0.23, 0.8, 5.5], [2.5, 1.93, 5.51], [4.76, 3.06, 5.52], [1.36, 4.2, 5.51], [3.63, 5.32, 5.52], [4.17, 1.35, 7.3], [1.91, 0.22, 7.3], [0.78, 2.48, 7.3], [3.04, 3.61, 7.3], [-0.35, 4.74, 7.3], [2.46, 1.9, 9.08], [3.58, 5.3, 9.09], [1.33, 4.16, 9.1], [-0.93, 3.02, 9.1], [0.2, 0.79, 9.11], [-0.4, 4.71, 10.86], [3.0, 3.56, 10.89], [0.76, 2.45, 10.93], [1.92, 0.21, 10.89], [4.13, 1.34, 10.88], [1.25, 4.22, 12.63], [-2.09, 5.22, 12.64], [0.24, 0.67, 12.63], [3.58, 5.18, 12.67], [2.53, 1.94, 12.84], [-0.11, 5.06, 14.71], [1.03, 1.45, 14.8], [2.15, 3.76, 14.76], [3.2, 0.38, 14.84], [1.47, -0.22, 16.55], [0.36, 3.21, 16.51], [-0.78, 0.94, 16.49], [3.76, 4.35, 16.55], [2.61, 2.07, 16.61], [3.17, 0.35, 18.35], [0.89, 1.49, 18.32], [2.04, 3.76, 18.34], [-1.34, 2.62, 18.33], [-0.21, 4.87, 18.34], [2.58, 2.04, 20.11], [-1.93, 4.3, 20.13], [1.46, -0.22, 20.12], [-0.8, 0.92, 20.13], [0.33, 3.17, 20.14], [3.14, 0.33, 21.9], [2.02, 3.72, 21.91], [0.88, 1.46, 21.91], [-1.39, 2.59, 21.92], [-0.25, 4.86, 21.91], [0.3, 3.14, 23.65], [-0.86, 0.87, 23.71], [-1.97, 4.3, 23.71], [1.46, -0.24, 23.71], [2.57, 1.99, 23.71], [1.42, 9.87, 1.92], [2.54, 7.64, 1.92], [3.65, 10.98, 1.92], [4.76, 8.76, 1.92], [0.27, 6.48, 1.98], [-0.32, 10.42, 3.72], [4.2, 7.03, 3.72], [0.82, 8.17, 3.72], [1.95, 5.9, 3.72], [3.08, 9.3, 3.73], [0.23, 6.46, 5.5], [2.49, 7.58, 5.52], [4.76, 8.71, 5.51], [1.36, 9.85, 5.52], [3.63, 10.97, 5.52], [4.18, 7.0, 7.3], [1.91, 5.87, 7.3], [0.78, 8.14, 7.3], [3.05, 9.26, 7.3], [-0.35, 10.4, 7.31], [2.47, 7.55, 9.09], [3.59, 10.94, 9.09], [1.34, 9.82, 9.08], [-0.94, 8.68, 9.08], [0.2, 6.42, 9.07], [-0.38, 10.38, 10.82], [3.02, 9.21, 10.88], [0.76, 8.09, 10.84], [1.88, 5.84, 10.88], [4.13, 6.98, 10.92], [1.3, 9.8, 12.6], [-0.86, 8.71, 12.6], [0.06, 6.41, 12.66], [2.28, 7.45, 12.72], [-0.27, 10.47, 14.59], [0.91, 7.29, 14.77], [2.1, 9.45, 14.8], [3.1, 6.08, 14.81], [-1.38, 8.21, 14.83], [1.48, 5.47, 16.56], [0.34, 8.88, 16.56], [-0.76, 6.59, 16.6], [3.78, 9.98, 16.55], [2.62, 7.74, 16.57], [3.18, 6.02, 18.33], [0.91, 7.15, 18.36], [2.04, 9.41, 18.34], [-1.35, 8.29, 18.35], [-0.22, 10.54, 18.35], [2.6, 7.7, 20.13], [-1.93, 9.96, 20.12], [1.46, 5.44, 20.12], [-0.8, 6.56, 20.12], [0.33, 8.83, 20.14], [3.14, 5.99, 21.91], [2.02, 9.38, 21.91], [0.88, 7.11, 21.91], [-1.39, 8.25, 21.91], [-0.25, 10.52, 21.92], [0.3, 8.8, 23.65], [-0.86, 6.53, 23.71], [-1.97, 9.95, 23.71], [1.46, 5.42, 23.71], [2.57, 7.64, 23.71], [-1.11, 2.76, 13.78]], "top_of_the_easiest_route_A": [[1.96, 0.35, 0.18], [5.44, 4.82, 0.18], [0.78, 2.52, 0.18], [4.26, 1.34, 0.19], [-1.39, 2.63, 25.44], [-0.22, 4.8, 25.44], [0.78, 1.45, 25.44], [1.96, 3.62, 25.45], [-2.54, 0.31, 25.66], [0.28, 3.14, 27.38], [1.96, 6.0, 0.18], [5.44, 10.48, 0.18], [0.78, 8.18, 0.18], [4.26, 7.0, 0.19], [-1.39, 8.29, 25.44], [-0.22, 10.46, 25.44], [0.78, 7.11, 25.44], [1.96, 9.28, 25.45], [-2.54, 5.96, 25.66], [0.28, 8.8, 27.38], [1.46, 4.23, 1.91], [2.58, 2.01, 1.91], [3.69, 5.35, 1.92], [4.8, 3.12, 1.92], [0.31, 0.85, 1.98], [-0.23, 4.81, 3.71], [4.28, 1.42, 3.71], [0.9, 2.56, 3.71], [2.04, 0.29, 3.71], [3.16, 3.68, 3.72], [0.36, 0.86, 5.48], [2.62, 1.99, 5.5], [4.89, 3.13, 5.5], [1.49, 4.26, 5.5], [3.76, 5.38, 5.5], [4.34, 1.43, 7.28], [2.08, 0.3, 7.29], [0.94, 2.55, 7.28], [3.22, 3.69, 7.27], [-0.18, 4.82, 7.28], [2.66, 2.01, 9.06], [3.8, 5.4, 9.06], [1.56, 4.25, 9.02], [-0.73, 3.11, 9.05], [0.41, 0.87, 9.1], [-0.08, 4.82, 10.71], [3.2, 3.71, 10.86], [0.98, 2.58, 10.87], [2.2, 0.36, 10.92], [4.4, 1.51, 10.84], [1.34, 4.67, 12.72], [-0.6, 3.08, 12.69], [0.36, 0.78, 12.56], [3.78, 5.29, 12.63], [2.6, 2.27, 12.75], [-0.28, 4.56, 14.71], [0.54, 1.74, 14.71], [2.04, 3.68, 14.78], [-1.75, 2.55, 14.78], [1.18, -0.31, 16.6], [0.16, 3.13, 16.63], [-1.0, 0.88, 16.51], [3.62, 4.3, 16.54], [2.44, 2.0, 16.58], [3.01, 0.28, 18.33], [0.74, 1.42, 18.36], [1.91, 3.69, 18.35], [-1.52, 2.54, 18.38], [-0.38, 4.82, 18.36], [2.47, 1.98, 20.13], [-2.06, 4.25, 20.14], [1.34, -0.27, 20.14], [-0.93, 0.86, 20.15], [0.21, 3.12, 20.14], [3.06, 0.29, 21.91], [1.94, 3.68, 21.93], [0.8, 1.42, 21.92], [-1.47, 2.56, 21.92], [-0.34, 4.82, 21.92], [0.26, 3.12, 23.66], [-0.9, 0.85, 23.72], [-2.02, 4.28, 23.72], [1.41, -0.26, 23.72], [2.53, 1.97, 23.72], [1.47, 9.89, 1.91], [2.58, 7.66, 1.91], [3.69, 11.0, 1.92], [4.8, 8.78, 1.92], [0.31, 6.5, 1.98], [-0.23, 10.46, 3.71], [4.28, 7.08, 3.71], [0.9, 8.22, 3.71], [2.04, 5.94, 3.71], [3.16, 9.34, 3.72], [0.36, 6.52, 5.49], [2.62, 7.65, 5.5], [4.88, 8.78, 5.5], [1.49, 9.92, 5.5], [3.75, 11.04, 5.5], [4.34, 7.08, 7.28], [2.08, 5.97, 7.27], [0.95, 8.23, 7.28], [3.21, 9.35, 7.28], [-0.17, 10.49, 7.29], [2.68, 7.67, 9.06], [3.8, 11.06, 9.07], [1.56, 9.93, 9.11], [-0.73, 8.8, 9.05], [0.41, 6.55, 9.04], [-0.16, 10.45, 10.82], [3.32, 9.37, 10.92], [1.02, 8.2, 10.85], [2.11, 5.98, 10.82], [4.34, 7.09, 10.88], [1.56, 9.91, 12.53], [-0.6, 8.75, 12.65], [0.49, 6.75, 13.94], [4.39, 11.16, 12.58], [2.62, 7.58, 12.72], [-0.41, 10.55, 14.6], [-0.89, 6.46, 16.51], [1.48, 8.81, 14.66], [2.82, 6.02, 14.71], [-1.4, 8.22, 14.82], [1.31, 5.36, 16.54], [0.14, 8.75, 16.64], [-2.12, 4.19, 16.61], [2.37, 7.61, 16.61], [3.01, 5.94, 18.36], [0.74, 7.05, 18.38], [1.86, 9.33, 18.38], [-1.52, 8.18, 18.35], [-0.41, 10.48, 18.39], [2.46, 7.63, 20.15], [-2.06, 9.9, 20.15], [1.34, 5.37, 20.15], [-0.93, 6.51, 20.15], [0.2, 8.77, 20.15], [3.06, 5.95, 21.92], [1.93, 9.34, 21.92], [0.79, 7.07, 21.93], [-1.48, 8.21, 21.93], [-0.33, 10.48, 21.92], [0.26, 8.78, 23.65], [-0.9, 6.5, 23.72], [-2.02, 9.93, 23.72], [1.41, 5.39, 23.72], [2.53, 7.62, 23.72], [2.74, 0.12, 14.51]]}, "notes_on_the_results": {"doubts": ["For Bi in place of Cu, with one Cu vacancy, at the boundary: its highest hop along [310] moves 4 atoms at once, by 7.0 Å in all, in a cell only 8.0 Å wide, so its barrier may depend on that width.", "For Bi in place of Cu, with one Cu vacancy, at the boundary: its highest hop along [-130] moves 4 atoms at once, by 6.9 Å in all, in a cell only 8.0 Å wide, so its barrier may depend on that width.", "For Bi as an interstitial, or on a site beside an interstitial Cu atom, at the boundary: its highest hop along [310] moves 6 atoms at once, by 8.3 Å in all, in a cell only 8.0 Å wide, so its barrier may depend on that width.", "For Bi as an interstitial, or on a site beside an interstitial Cu atom, at the boundary: its highest hop along [-130] moves 6 atoms at once, by 8.3 Å in all, in a cell only 8.0 Å wide, so its barrier may depend on that width."]}, "run_times": ["search for forms and paths on the learned potential PET-MAD, 32 runs (107 to 151 atoms): 2 to 3,515 s each on 8 vCPUs (AMD EPYC, AMD EPYC 9755, Intel Xeon).", "search for forms and paths on the learned potential PET-MAD, 3 runs (149 to 151 atoms): 37 to 7,380 s each on 16 vCPUs (AMD EPYC, AMD EPYC 9755).", "force constants on the learned potential PET-MAD, from which DFT's optimiser starts, 45 runs (149 to 151 atoms): 46 to 308 s each on 8 vCPUs (AMD EPYC, AMD EPYC 9755, Intel Xeon).", "r²SCAN relaxations of forms, paths and saddles in the DFT code, 57 runs (149 to 151 atoms): 9 to 132 s each on one H100.", "r²SCAN single point, with a search for lower electronic states, in the DFT code, 25 runs (149 to 151 atoms): 51 to 68 s each on one H100.", "PBEsol stresses of the perfect crystal, for its lattice, in the DFT code (1 atoms): 4 s on 16 vCPUs (AMD EPYC).", "PBEsol single point, with a search for lower electronic states, in the DFT code, 12 runs (149 to 151 atoms): 25 to 28 s each on one H100.", "RPBE stresses of the perfect crystal, for its lattice, in the DFT code (1 atoms): 5 s on 16 vCPUs (AMD EPYC).", "RPBE single point, with a search for lower electronic states, in the DFT code, 12 runs (149 to 151 atoms): 27 to 44 s each on one H100.", "r²SCAN relaxations of forms, paths and saddles in the DFT code (151 atoms): 121 s on 16 vCPUs (Intel Xeon 6975P-C).", "r²SCAN single point, with a search for lower electronic states, in the DFT code (150 atoms): 59 s on one H200.", "PBEsol single point, with a search for lower electronic states, in the DFT code (150 atoms): 23 s on one H200.", "RPBE single point, with a search for lower electronic states, in the DFT code (150 atoms): 24 s on one H200.", "r²SCAN relaxations of forms, paths and saddles in the DFT code, 5 runs (107 to 108 atoms): 104 to 259 s each on 8 vCPUs (AMD EPYC).", "r²SCAN single point, with a search for lower electronic states, in the DFT code, 6 runs (107 to 108 atoms): 341 to 371 s each on 16 vCPUs (AMD EPYC).", "PBEsol single point, with a search for lower electronic states, in the DFT code, 4 runs (107 to 108 atoms): 309 to 515 s each on 8 vCPUs (AMD EPYC).", "RPBE single point, with a search for lower electronic states, in the DFT code, 4 runs (107 to 108 atoms): 333 to 407 s each on 8 vCPUs (AMD EPYC)."]}